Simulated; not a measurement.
{"formula": "MoFeP", "space_group": "Pnma", "property": "relaxed structure and formation energy", "method": {"name": "r²SCAN", "program": "dft", "known_error": "On magnetic metals in our tests, it missed measured formation enthalpies by 0.08 eV per atom and volumes by 2% on average."}, "notes": ["A learned potential took the relaxation's first steps, and DFT finished it. No distortion of lower symmetry was looked for, except any that an order of spins or orbitals brings, so the crystal may be unstable against one.", "The hull is built from a list of measured and predicted phases of these elements, in the same method. Most of those were relaxed by a learned potential and then loosely by DFT, which in a few left the potential's cell as it was.", "In our tests the cohesive energies of 22 transition metals missed by 0.4 eV per atom on average, and a compound carries its elements' errors in proportion.", "The states at the Fermi level are averaged over about 0.1 eV.", "r²SCAN puts the magnetic metals Cr, Fe and Co too low in energy beside many of their compounds, so one that has been made can seem unstable, most of all where that element is among its competing phases. In our tests, the formation energies of CoSb, Co₂P, Zr₂Co, HfCo₂, FeGe, FeSi and Cr₃Si lay about 0.1 to 0.2 eV per atom above measured ones, but those of Pt's alloys with Cr or Fe (CrPt₃, FePt, FePt₃ and Fe₃Pt) lay about as far below.", "r²SCAN can give a metal moments that are too large, or that the real one lacks, and can choose the wrong order."], "caution": "Some of these results are doubtful; see the notes after them.", "values": {"formation_energy_eV_per_atom": -0.457, "energy_above_hull_meV_per_atom": 16, "cohesive_energy_eV_per_atom": 5.02, "band_gap_eV": 0.0, "states_at_fermi_level_per_eV_per_atom": 0.37, "unenhanced_sommerfeld_coefficient_mJ_per_K2_per_mol_of_atoms": 0.87, "density_g_per_cm3": 8.48, "volume_Å3_per_atom": 11.94, "magnetic_order": "antiferromagnetic", "kind_of_order_is_decided_in_this_method": false, "net_moment_μB_per_formula_unit": 0.0, "dimensions_of_bonding": 3, "is_polar": false, "nearest_neighbours_Å": {"Fe–P": 2.2, "Mo–P": 2.43}, "neighbours": {"Mo": "5 P (1 at 2.43, 2 at 2.56 and 2 at 2.57 Å), 6 Fe (1 at 2.69, 2 at 2.72 and 3 at 2.77 Å) and 4 Mo (2 at 2.96 and 2 at 3.12 Å) [1 more P at 3.35 Å]", "Fe": "4 P (1 at 2.20, 2 at 2.25 and 1 at 2.26 Å), 2 Fe at 2.60 Å and 6 Mo (1 at 2.69, 2 at 2.72 and 3 at 2.77 Å) [FeP₄ tetrahedron, angles 100 to 115°]", "P": "4 Fe (1 at 2.20, 2 at 2.25 and 1 at 2.26 Å) and 5 Mo (1 at 2.43, 2 at 2.56 and 2 at 2.57 Å)"}, "lowest_mixture_of_other_formulas": [{"formula": "MoP", "space_group": "P-6m2", "share_of_atoms": 0.667, "formation_energy_eV_per_atom": -0.709, "structure_is_from": "the Materials Project"}, {"formula": "Fe", "share_of_atoms": 0.333}], "energy_above_that_mixture_meV_per_atom": 16}, "structure": {"cell": {"a": 5.893, "b": 3.638, "c": 6.682}, "sites": [["Mo", "4c", 0.027, 0.25, 0.1727], ["Fe", "4c", 0.14, 0.25, 0.5629], ["P", "4c", 0.2719, 0.25, 0.88]], "relaxed_in": "r²SCAN", "before_relaxation": {"source": "a calculated one from the Materials Project", "space_group": "Pnma", "cell": {"a": 5.884, "b": 3.629, "c": 6.679}, "sites": [["Mo", "4c", 0.0268, 0.25, 0.1727], ["Fe", "4c", 0.1392, 0.25, 0.5627], ["P", "4c", 0.2707, 0.25, 0.8806]]}}, "notes_on_the_results": {"notes": ["The formation energy is relative to bcc Mo, ferromagnetic bcc Fe and black P (measured enthalpies start from red P or else from white P, which lies higher).", "Learned potentials relaxed some other structures of this formula and put them higher, and DFT didn't calculate them, so one may still be lower. The nearest is in space group P-62m, and is estimated to lie about 30 meV per atom higher.", "The relaxed crystal is itself among the listed phases, one from the Materials Project, and the Materials Project or the COD lists a sample in its space group.", "The magnetic order is undecided, since the lowest states are too close to rank with confidence."]}, "run_times": {"relaxation_and_ground_state": ["r²SCAN single point, 17 runs (12 atoms): from 8 s (224 k-points, light settings) to 4.1 min (224 k-points, spin-polarised, light settings) on 4 vCPUs, summing to 25 min.", "r²SCAN single point, 51 runs (spin-polarised): from 15 s to 5.0 min (both of those: 12 atoms, 224 k-points, light settings) on 16 vCPUs, summing to 84 min.", "r²SCAN relaxation, 5 runs (12 atoms, spin-polarised): from 57 s (280 k-points, 7 steps) to 10 min (224 k-points, 9 steps) on 16 vCPUs (AMD EPYC), summing to 23 min.", "r²SCAN single point, with its SCF unconverged, 2 runs (12 atoms, 224 k-points, spin-polarised, light settings): 3.5 to 5.3 min each on 4 vCPUs (AMD EPYC).", "r²SCAN relaxation, with its SCF unconverged (12 atoms, 224 k-points, spin-polarised): 1.8 min on 16 vCPUs (AMD EPYC).", "r²SCAN single point with band energies (12 atoms, 600 k-points, bands at 430 k-points, spin-polarised): 2.3 min on 16 vCPUs (AMD EPYC).", "Together these used 32 vCPU-hours."]}}